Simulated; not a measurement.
{"formula": "TlF3", "space_group": "Pnma", "property": "surface energy and band edges", "of": {"face": "(0 1 0)", "termination": "F, with TlF at 1.28 Å beneath it as cut"}, "method": {"name": "r²SCAN on a slab, with HSE06 for the band edges that are marked so", "program": "our DFT code", "known_error": "In our tests on ten faces, ionisation energies were on average 0.4 eV off in HSE06 and 0.8 in r²SCAN, and up to 1.1 and 1.7 too low (MgO), and seven faces' affinities 0.3 and 0.4 eV off on average, and up to 0.9 and 1.2; the surface energy is untested."}, "notes": ["The cut breaks 14.0 Tl–F (2.44 Å) bonds per nm², for the two new faces together.", "The slab is bare and stoichiometric. A learned potential (PET-OMat) chose its cut and starting positions, from which r²SCAN relaxed it, with its middle held. A reconstruction may have been missed.", "The remaining notes are on the crystal's structure and ground state.", "The gap of a halide in r²SCAN is typically 25 to 35% too narrow, by our tests."], "caution": "The crystal's structure or ground state is in some doubt; see the notes after the results.", "structure": {"cell": {"a": 5.908, "b": 7.023, "c": 4.828}, "sites": [["Tl", "4c", 0.1296, 0.25, 0.04], ["F", "4c", 0.464, 0.25, 0.8682], ["F", "8d", 0.1627, 0.5675, 0.8405]], "relaxed_in": "r²SCAN", "starting_structure": "a measured one from the Crystallography Open Database", "slab": {"atoms": 48, "thickness_A": 21.1, "surface_cell": {"a": 4.83, "b": 5.91, "gamma": 90.0}}}, "values": {"surface_energy_J_per_m2": 0.3, "ionisation_energy_eV": 10.1, "electron_affinity_eV": 8.12, "ionisation_energy_hse06_eV": 11.28, "electron_affinity_hse06_eV": 7.96, "gap_at_face_eV": 1.98, "tensile_surface_stress_averaged_over_directions_N_per_m": 0.4, "outer_atoms_move_out_from_slab_middle_A": {"F": -0.03}}, "ground_state": {"method": "r²SCAN", "program": "our DFT code", "energy_above_hull_meV_per_atom": 0, "magnetic_order": "none"}, "notes_on_the_results": {"notes": ["The values leave out spin–orbit coupling, which takes the crystal's gap from 1.98 to 2.00 eV, and can move both band edges.", "The remaining notes are on the crystal's structure and ground state.", "Only estimates put some other structures of this formula higher, so one may still be lower. They rest partly on a stored DFT result in VASP's r²SCAN, shifted by a fit to the scale of our DFT code's r²SCAN, and partly on a structure that a learned potential relaxed, and DFT didn't."]}, "run_times": {"this_property": ["The learned potential PET-OMat, first guess at the structure, which DFT may not use (16 atoms): 7 s on 4 vCPUs (AMD EPYC).", "The learned potential PET-OMat, screening and relaxations of candidate slabs, 3 runs (at most 128 atoms): from 1.8 min (1 face) to 9.5 min (14 faces) on 16 vCPUs (AMD EPYC), summing to 14 min.", "Our DFT code, r²SCAN relaxation in a fixed cell, 8 runs (cell with vacuum): from 15 s (32 atoms, 12 k-points, 5 steps) to 73 s (128 atoms, 3 k-points, 7 steps) on 16 vCPUs (Intel Xeon), summing to 4.9 min.", "Our DFT code, r²SCAN single point, 9 runs (cell with vacuum): from 10 s (32 atoms, 20 k-points) to 2.2 min (128 atoms, 8 k-points) on 16 vCPUs (Intel Xeon), summing to 6.6 min.", "Our DFT code, r²SCAN single point, 6 runs: from 7 s (16 atoms, 75 k-points) to 32 s (32 atoms, 6 k-points, cell with vacuum) on 4 vCPUs (Intel Xeon), summing to 2.0 min.", "Our DFT code, r²SCAN single point with band energies, 4 runs (cell with vacuum): from 30 s (48 atoms, 15 k-points, bands at 22 k-points) to 3.9 min (128 atoms, 8 k-points, bands at 22 k-points) on 16 vCPUs, summing to 8.2 min.", "Our DFT code, r²SCAN single point with band energies, 2 runs (16 atoms, 54 k-points, bands at 1 k-point): 12 s each on 4 vCPUs (Intel Xeon).", "Our DFT code, HSE06 single point with band energies (16 atoms, 54 k-points, bands at 1 k-point): 17 s on 16 vCPUs (Intel Xeon).", "Our DFT code, HSE06 single point, 4 runs (cell with vacuum): from 32 s (32 atoms, 9 k-points) to 3.3 min (80 atoms, 3 k-points) on 16 vCPUs (Intel Xeon), summing to 8.0 min.", "Together these used 11 vCPU-hours.", "These runs were for 4 cuts of its faces together."]}}